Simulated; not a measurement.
{"formula": "Y2Ir2O7", "space_group": "Fd-3m", "property": "surface energy and work function", "of": {"face": "(1 1 1)", "terminations": ["3 O, with YIr3 at 0.51 Å beneath it as cut", "3 O, with O at 0.22 Å beneath it as cut"]}, "method": {"name": "r²SCAN on a slab", "program": "dft", "known_error": "In our r²SCAN tests on four faces of Fe and Ni, work functions were 0.25 to 1.0 eV too low, and Fe's mean surface energy matched measurement; other magnets' are untested."}, "notes": ["The slab was started in the crystal's magnetic order, and no other was tried at the face.", "The surface stress is rough: in our test on one face of a metal, it went from 0.8 to 1.9 N/m with the mesh and the thickness.", "The moments are sizes, for each element's outermost atoms, however deep those lie. Each is within a sphere whose radius is about 0.4 of its atom's shortest bond, so a change in that bond at the face changes the value by that alone.", "The cut breaks 8.9 Y–O (2.20 to 2.44 Å) and 6.7 Ir–O (2.00 Å) bonds per nm², for the two new faces together.", "The slab's two sides differ, so its energy and stress are their means, and any pair of numbers is in the order of the terminations.", "The slab is bare and stoichiometric. A learned potential (PET-OMat) chose its cut and starting positions, from which r²SCAN relaxed it, with its middle held. A reconstruction may have been missed, and no other thickness was tried.", "The values leave out spin–orbit coupling.", "The remaining notes are on the crystal's structure and ground state.", "Without a U, r²SCAN can turn an insulating oxide or halide with moments into a metal.", "The magnetic orders were compared without spin–orbit coupling, which is strong on Ir, and can change which is lowest.", "r²SCAN can give a metal moments that are too large, or that the real one lacks, and can choose the wrong order."], "caution": "The crystal's structure or ground state is in some doubt; see the notes after the results.", "values": {"mean_surface_energy_J_per_m2": 1.45, "work_function_eV": [3.75, 5.48], "mean_tensile_surface_stress_averaged_over_directions_N_per_m": 2.1, "outer_atoms_move_out_from_slab_middle_A": [{"O": -0.05}, {"O": -0.05}], "moment_within_spheres_of_topmost_atoms_μB": [{"Ir": 0.3}, {"Ir": 0.95}], "their_moment_within_spheres_in_the_crystal_μB": [{"Ir": 0.5}, {"Ir": 0.5}]}, "structure": {"origin_choice": 2, "cell": {"a": 10.164}, "sites": [["Y", "16c", 0, 0, 0], ["Ir", "16d", 0.5, 0.5, 0.5], ["O", "8a", 0.125, 0.125, 0.125], ["O", "48f", 0.4128, 0.125, 0.125]], "relaxed_in": "r²SCAN", "starting_structure": "a calculated one from the Materials Project", "slab": {"atoms": 44, "thickness_A": 11.7, "surface_cell": {"a": 7.19, "b": 7.19, "gamma": 120.0}}}, "ground_state": {"method": "r²SCAN", "program": "dft", "energy_above_hull_meV_per_atom": 0, "magnetic_order": "ferromagnetic"}, "notes_on_the_results": {"notes": ["The remaining notes are on the crystal's structure and ground state.", "The Ir ions lie on a symmetry axis and, by a rough count from the net moment, may have their d level partly filled, and no run started from a Jahn–Teller distortion that alternates from ion to ion. So r²SCAN could have missed a gap that needs such a distortion, or an order of the orbitals or charges.", "Spin–orbit coupling takes the ground state's density of states at the Fermi level from 0.25 to 0.39 per eV per atom.", "Spin–orbit coupling takes the ground state's largest spin moment from 0.50 to 0.26 μB."]}, "run_times": {"this_property": ["The learned potential PET-OMat, first guess at the structure, which DFT may not use (22 atoms): 9 s on 4 vCPUs (AMD EPYC).", "The learned potential PET-OMat, screening and relaxations of candidate slabs, 4 runs: from 55 s (at most 96 atoms, 1 face) to 4.3 min (at most 157 atoms, 4 faces) on 16 vCPUs, summing to 9.3 min.", "r²SCAN relaxation in a fixed cell, 4 runs (spin-polarised, cell with vacuum): from 4.3 min (44 atoms, 36 k-points, 7 steps) to 68 min (66 atoms, 36 k-points, 10 steps) on 16 vCPUs (AMD EPYC), summing to 2.4 h.", "r²SCAN single point, 7 runs (spin-polarised): from 3.0 min (44 atoms, 64 k-points, cell with vacuum) to 16 min (66 atoms, 48 k-points, cell with vacuum) on 16 vCPUs, summing to 58 min.", "Together these used 57 vCPU-hours.", "These runs were for 4 cuts of its faces together."]}}